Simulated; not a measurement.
{"formula": "AuBiAs2", "space_group": "C2/m", "property": "band gap", "method": {"name": "HSE06, without phonons or spin–orbit coupling, but for the values that name the coupling", "program": "dft", "known_error": "In our tests HSE06 closed several narrow gaps, of up to 0.3 eV, and an optical one of 0.75 eV. A zero can also be false where the real crystal has a lower symmetry."}, "values": {"band_gap_eV": 0.0, "band_gap_with_spin_orbit_eV": 0.0}, "structure": {"cell": {"a": 11.811, "b": 3.605, "c": 4.837, "beta": 110.63}, "sites": [["Au", "2a", 0, 0, 0], ["Bi", "2d", 0, 0.5, 0.5], ["As", "4i", 0.2334, 0, 0.1545]], "relaxed_in": "r²SCAN", "starting_structure": "a calculated one from the Alexandria database"}, "ground_state": {"method": "r²SCAN", "program": "dft", "energy_above_hull_meV_per_atom": 33, "band_gap_eV": 0.0, "band_gap_with_spin_orbit_eV": 0.0, "magnetic_order": "none"}, "notes_on_the_results": {"notes": ["When HSE06 is made self-consistent with spin–orbit coupling, there is still no gap."]}, "run_times": {"this_property": ["HSE06 single point with band energies (4 atoms, 243 k-points, bands at 10 k-points): 20 s on 16 vCPUs (AMD EPYC).", "r²SCAN+SOC single point with band energies (4 atoms, 315 k-points, with a search for the band edges over many further k-points): 13 s on 16 vCPUs (AMD EPYC).", "HSE06+SOC single point with band energies (4 atoms, 243 k-points, bands at 3 k-points): 2.4 min on 16 vCPUs (AMD EPYC).", "Together these used 48 vCPU-minutes."]}}